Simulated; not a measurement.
{"formula": "K2YNpTe4", "space_group": "P2/m", "property": "orbital make-up of the electronic states", "method": {"name": "r²SCAN+rVV10, with Löwdin's projections of the states", "program": "our DFT code", "known_error": "In our tests on 61 crystals, our DFT code and VASP agreed within 0.05 eV on a centre and 1 point on a share nine times in ten, but another choice of orbitals often changes a share by 10 to 60% of itself, and typically moves a centre by 0.1 eV, or by 0.3 for an early metal's d and 0.7 for a metal's p."}, "notes": ["Our DFT code projects the states on free atoms' orbitals, made orthogonal by Löwdin's method, and our own script averages over energy, so counts and shares are approximate.", "A shell's centre is the mean energy of the middle 80% of its filled states, over all its element's atoms, and its marks are the means around their 10% and 90% points. Its count includes its share of the bonds, so a formally empty shell has one too.", "Energies are from the valence-band top, and states are counted down to −12 eV, or −17 for K 3p, Y 4d, Np 6d, Te 5s and Te 5p. A shell may have gaps between its marks, so its centre is a mean and needn't be a level. Weight in a distant band can pull a mark far out, and the centre too.", "In reality the 5f states of Np are much changed by spin–orbit coupling and by correlation, which are left out, so their figures are only a rough guide.", "The shares of the highest filled and the lowest empty state are means over any states that are degenerate with them. Those within 0.3 eV can differ, since a flatter band nearby can outweigh that state.", "The rest of the states lies in shells that aren't named, such as most elements' outer s, or in no orbital, as between the atoms. Most metals' empty p shells aren't projected on, so their neighbours' counts and shares take in part of that weight.", "The d shells of Y and Np are wide enough to take in part of the neighbours' states, so their weight in the filled states can be too high.", "These states are calculated without spin–orbit coupling, which would split Te 5p.", "The remaining notes are on the crystal's structure and ground state.", "A partly filled 5f shell has several states in r²SCAN, and a calculation can end in one that is up to 0.1 eV per atom above the lowest, with another gap and another ranking of the magnetic orders.", "The ground state's moments on neptunium are the spins alone, without the orbital moments that spin–orbit coupling brings. The real moments on neptunium, and their order, may be quite different, or they may vanish.", "With moments on an open 5f shell, the gap in r²SCAN+rVV10 was typically one to two thirds of HSE06's in our tests, both without spin–orbit coupling, which may narrow them.", "With spin–orbit coupling a gap in r²SCAN+rVV10 is usually too narrow, so it needn't be nearer the real one than the gap without.", "r²SCAN+rVV10 can choose the wrong magnetic order, or give one to a crystal that really has none."], "caution": "The crystal's structure or ground state is in some doubt; see the notes after the results.", "values": {"filled_shells": {"K 3p": {"electrons_per_atom": 6.0, "centre_eV": -14.15, "lower_mark_eV": -14.3, "upper_mark_eV": -14.0}, "Y 4d": {"electrons_per_atom": 1.8, "centre_eV": null, "lower_mark_eV": null, "upper_mark_eV": -1.5}, "Np 6d": {"electrons_per_atom": 2.0, "centre_eV": null, "lower_mark_eV": null, "upper_mark_eV": -1.6}, "Np 5f": {"electrons_per_atom": 4.2, "centre_eV": -0.46, "lower_mark_eV": -1.5, "upper_mark_eV": -0.2}, "Te 5s": {"electrons_per_atom": 1.7, "centre_eV": -10.48, "lower_mark_eV": -10.8, "upper_mark_eV": -10.1}, "Te 5p": {"electrons_per_atom": 4.8, "centre_eV": -2.08, "lower_mark_eV": -3.2, "upper_mark_eV": -1.2}}, "shares_within_0.3_eV_of_the_valence_band_top_percent": {"Np 5f": 75, "Te 5p": 20, "Y 4d": 2, "Np 6d": 1, "the rest": 1}, "shares_within_0.3_eV_of_the_conduction_band_bottom_percent": {"Y 4d": 37, "Np 6d": 28, "Np 5f": 16, "Te 5p": 6, "the rest": 12}, "shares_of_the_highest_filled_state_percent": {"Np 5f": 57, "Te 5p": 41, "Y 4d": 1, "the rest": 1}, "shares_of_the_lowest_empty_state_percent": {"Y 4d": 45, "Np 6d": 34, "Te 5p": 7, "the rest": 14}}, "structure": {"cell": {"a": 7.832, "b": 4.529, "c": 8.512, "beta": 107.94}, "sites": [["K", "1a", 0, 0, 0], ["K", "1e", 0.5, 0.5, 0], ["Y", "1f", 0, 0.5, 0.5], ["Np", "1g", 0.5, 0, 0.5], ["Te", "2m", 0.2323, 0, 0.7133], ["Te", "2n", 0.2561, 0.5, 0.2846]], "relaxed_in": "r²SCAN+rVV10", "starting_structure": "a calculated one from the Alexandria database"}, "ground_state": {"method": "r²SCAN+rVV10", "program": "our DFT code", "energy_above_hull_meV_per_atom": 0, "magnetic_order": "antiferromagnetic", "kind_of_order_is_decided_in_this_method": false}, "notes_on_the_results": {"notes": ["Part of Y 4d lies far down, among the s bands, which pull its lower mark down to −8.7 eV, and can pull its centre too, which comes out at −2.71 eV, so neither is given as a value.", "Part of Np 6d lies far down, among the s bands, which pull its lower mark down to −10.5 eV, and can pull its centre too, which comes out at −3.19 eV, so neither is given as a value.", "The highest energy at which K 3p holds most of the states is −14.01 eV, and the next band begins 2.80 eV above that.", "The remaining notes are on the crystal's structure and ground state.", "Its orders lie further apart than couplings of spins could put them, mostly by their fillings of the 5f orbitals, so the order is in doubt."]}, "run_times": {"this_property": ["Our DFT code, r²SCAN+rVV10 single point with density of states (16 atoms, 36 k-points, 336-point k-mesh for the density of states, spin-polarised): 4.5 min on 16 vCPUs (Intel Xeon)."]}}